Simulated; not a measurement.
{"formula": "Ag3InAl2Se6", "space_group": "I-4", "property": "point defect", "of": {"defect": "Se vacancy", "site": ["Se", "8g", 0.2269, 0.2609, 0.12]}, "method": {"name": "HSE06 supercell at one k-point, with the atoms held where r²SCAN+rVV10 left them after a search in PBEsol, and corrected for its size", "program": "VASP 6.6.1, with our DFT code for the band gap and the permittivities, and pydefect 0.10.1 for the correction", "known_error": "Seven anion vacancies' levels were 0.5 eV from measured ones on average."}, "notes": ["Charges from +2 to −2 were calculated, in a supercell of 96 atoms whose images lie 12.0 Å apart. There, at one mean-value k-point, away from Γ, VASP relaxed 15 defect structures with PBEsol, and then, with r²SCAN+rVV10, the best at each charge that the defect held. A relaxation stops, often at its first step in the second functional, once it is predicted to gain under 4 meV more in the first or 8 meV in the second, and that gain is counted. One that runs out of steps may have up to 50 meV left. The size correction (after Kumagai and Oba) uses a static permittivity taken as 9.1 to 9.2 by axis. In our DFT code's perturbation theory with r²SCAN a polar vibration is too near zero in frequency to fix the permittivity, and that vibration is taken as real and very soft. Of three sites it is on the one that is lowest at a charge of +2, by 0.10 and 0.21 eV in PBEsol. Its other charges were started only there, and on another site its levels may differ.", "VASP then ran HSE06 on six of the defect's structures and on the perfect cell, with the atoms held. Those are the states that were stable in r²SCAN or might become so, and the hybrid hasn't tested any other charge. The valence-band top is the perfect cell's highest level, moved by r²SCAN's step from its k-point to the true top, and the gap of 1.8 eV is HSE06's by our DFT code.", "Only the nearest neighbours are listed, so longer bonds may be left out.", "The remaining notes are on the crystal's structure and ground state.", "r²SCAN+rVV10 puts Cu's and Ag's filled d levels too high, so such a compound's gap is typically 0.6 to 1.1 eV too narrow, and can close."], "caution": "Some of these results are doubtful; see the notes after them.", "structure": {"cell": {"a": 6.024, "c": 33.53}, "sites": [["Ag", "2a", 0, 0, 0], ["Ag", "2c", 0, 0.5, 0.25], ["Ag", "4e", 0, 0, 0.3365], ["Ag", "4f", 0, 0.5, 0.5792], ["In", "4e", 0, 0, 0.166], ["Al", "2b", 0, 0, 0.5], ["Al", "2d", 0, 0.5, 0.75], ["Al", "4f", 0, 0.5, 0.0804], ["Se", "8g", 0.2134, 0.2517, 0.4601], ["Se", "8g", 0.2269, 0.2609, 0.12], ["Se", "8g", 0.2319, 0.2677, 0.7902]], "relaxed_in": "r²SCAN+rVV10", "starting_structure": "a guess, made by putting other elements into another crystal's structure, and relaxing or resizing it with learned potentials"}, "values": {"host_band_gap_eV": 1.81, "stable_charges": [2, 0, -1], "transition_levels": [{"charges": "+2/0", "above_valence_band_eV": 0.55, "below_conduction_band_eV": 1.26}, {"charges": "0/-1", "above_valence_band_eV": 1.7, "below_conduction_band_eV": 0.1}]}, "ground_state": {"method": "r²SCAN+rVV10", "program": "our DFT code", "energy_above_hull_meV_per_atom": 1, "magnetic_order": "none"}, "notes_on_the_results": {"notes": ["As the Fermi level rises through the gap, the defect's charge goes from +2 to 0, then −1. (+2/0) lies 0.55 eV above the valence-band top and 1.26 eV below the conduction-band bottom. It takes more than one electron at once (negative U), and there the charge +1 lies 0.77 eV higher. (0/−1) lies 1.70 eV above the valence-band top and 0.10 eV below the conduction-band bottom.", "Counting from the valence-band top, the study from r²SCAN+rVV10's energies, in the same gap, has (+2/0) at 0.36 eV; (0/−1) at 1.66 eV.", "At a charge of +2, one Al atom nearby moves 1.1 Å away from the site, and then has 3 Se at 2.34 Å and 1 Ag at 2.78 Å. At a charge of 0, one Ag atom nearby moves 1.1 Å towards the site, and then has 1 Ag at 2.73 Å, 3 Se at 2.82 to 3.02 Å, 1 Al at 2.91 Å and 1 In at 2.93 Å, while one other Ag atom moves 1.1 Å towards the site. At a charge of −1, with one unpaired electron and 50% of the atoms' spin on one In, one Al and one Ag, one Ag atom nearby moves 1.4 Å towards the site, and then has 1 Al at 2.65 Å, 2 Ag at 2.73 to 3.32 Å, 2 Se at 2.81 to 2.88 Å and 1 In at 3.01 Å, while one other Ag atom moves 1.1 Å towards the site.", "The level (0/−1) lies so near the conduction-band bottom that the charge −1 may not be stable."]}, "run_times": {"this_property": ["Our DFT code, r²SCAN single point (24 atoms, 25 k-points): 26 s on 4 vCPUs (AMD EPYC).", "Our DFT code, r²SCAN single point (24 atoms, 72 k-points): 22 s on 16 vCPUs (AMD EPYC).", "Our DFT code, r²SCAN single point with band energies, 3 runs (24 atoms): from 25 s (49 k-points, bands at 4 k-points) to 31 s (25 k-points, bands at 32 k-points) on 16 vCPUs (AMD EPYC), summing to 82 s.", "Our DFT code, HSE06 single point with band energies (24 atoms, 25 k-points, bands at 1 k-point): 3.0 min on 32 vCPUs (AMD EPYC).", "Our DFT code, r²SCAN DFPT Γ-point phonons, permittivity and Born charges with their ground state (24 atoms, 49 k-points, 200-point k-mesh for the density and further k-points of its own for the field's response): 16 min on 16 vCPUs (AMD EPYC).", "pydefect, finite-size charge corrections, 26 runs: 2 to 5 s each on 4 vCPUs, summing to 77 s.", "Its runs, timed or not, include those on the perfect crystal, and the semilocal search for the defect's structures."]}}